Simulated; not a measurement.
{"formula": "Hf6CO", "space_group": "C2/m", "property": "plasma frequency and Fermi velocity", "method": {"name": "r²SCAN", "program": "The DFT code and BoltzTraP2 26.3.1", "known_error": "In our tests on 28 metals, its plasma frequencies missed the measured ones by 13% in the median and were mostly too high, most of all in the magnets Fe and FeSn, at 1.7 and 2.6 times the measured."}, "notes": ["BoltzTraP2 interpolated the bands from 9462 irreducible k-points. The sums over the Fermi surface are at 300 K, without spin–orbit coupling. The plasma frequency is Drude's, unscreened. All electrons are taken to have one mean free path λ, which isn't calculated. Correlations that make electrons heavier are left out."], "caution": "The crystal's structure or ground state is in some doubt; see the notes after the results.", "values": {"plasma_frequency_eV": 3.08, "rms_fermi_velocity_1e5_m_per_s": 3.45, "resistivity_times_mean_free_path_1e-16_ohm_m2": 19.8, "lowest_plasma_frequency_eV": 2.44, "highest_plasma_frequency_eV": 3.98, "resistivity_times_mean_free_path_along_best_axis_1e-16_ohm_m2": 12.1, "resistivity_times_mean_free_path_along_worst_axis_1e-16_ohm_m2": 32.1}, "structure": {"cell": {"a": 5.57, "b": 9.577, "c": 5.566, "beta": 107.81}, "sites": [["Hf", "4i", 0.2482, 0, 0.7516], ["Hf", "8j", 0.2492, 0.1609, 0.2505], ["C", "2a", 0, 0, 0], ["O", "2d", 0, 0.5, 0.5]], "relaxed_in": "r²SCAN", "starting_structure": "a calculated one from the Alexandria database"}, "ground_state": {"method": "r²SCAN", "program": "dft", "energy_above_hull_meV_per_atom": 97, "magnetic_order": "none"}, "notes_on_the_results": {"notes": ["The plasma frequency is 3.98 eV at 2° from [101], 2.59 at 2° from [10−1] and 2.44 along b, with a root mean square of 3.08. On their own k-mesh, these sums have 0.54 states per eV and atom at the Fermi level.", "The resistivity times λ is 12.1 × 10⁻¹⁶ Ω m² at 3° from [101], 26.8 at 3° from [10−1] and 32.1 along b, with a harmonic mean of 19.8.", "The remaining notes are on the crystal's structure and ground state.", "Another structure of this formula, one from Alexandria in space group P-31c, lies 54 meV per atom below the crystal."]}, "run_times": {"this_property": ["r²SCAN single point with band energies, 13 runs (8 atoms, 288 k-points): from 15 s (bands at 159 k-points) to 58 s (bands at 2,366 k-points) on 16 vCPUs (AMD EPYC), summing to 6.9 min.", "BoltzTraP2, band interpolation and Boltzmann transport, 3 runs (8 atoms): from 4 s (4 bands, 159 irreducible k-points) to 10 s (5 bands, 1,233 irreducible k-points) on 4 vCPUs (AMD EPYC), summing to 21 s.", "BoltzTraP2, band interpolation and Boltzmann transport, 2 runs (8 atoms, 5 bands): 46 s (3,312 irreducible k-points) and 5.2 min (9,462 irreducible k-points) on 32 vCPUs (AMD EPYC).", "Together these used 5.1 vCPU-hours."]}}